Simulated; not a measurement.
{"formula": "Ca2MgTaO6", "space_group": "P2_1/c", "property": "orbital make-up of the electronic states", "method": {"name": "r²SCAN, with Löwdin's projections of the states", "program": "our DFT code", "known_error": "In our tests on 61 crystals, our DFT code and VASP agreed within 0.05 eV on a centre and 1 point on a share nine times in ten, but another choice of orbitals often changes a share by 10 to 60% of itself, and typically moves a centre by 0.1 eV, or by 0.3 for an early metal's d and 0.7 for a metal's p."}, "notes": ["Our DFT code projects the states on free atoms' orbitals, made orthogonal by Löwdin's method, and our own script averages over energy, so counts and shares are approximate.", "A shell's centre is the mean energy of the middle 80% of its filled states, over all its element's atoms, and its marks are the means around their 10% and 90% points. Its count includes its share of the bonds, so a formally empty shell has one too.", "What a shell has below the lowest energy that is counted, as in the 2s bands of N, O and F, is left out, so its count can be short.", "Energies are from the Fermi level, and states are counted down to −12 eV. A shell may have gaps between its marks, so its centre is a mean and needn't be a level. Weight in a distant band can pull a mark far out, and the centre too.", "Densities of states are of both spins, and are converged to about 5%, except beside narrow peaks and in dips. Those at the Fermi level are averaged over about 0.1 eV, so beside a steep edge they take in its tail.", "The rest of the states lies in shells that aren't named, such as most elements' outer s, or in no orbital, as between the atoms. Most metals' empty p shells aren't projected on, so their neighbours' counts and shares take in part of that weight.", "The empty d shell of Ca is projected on for the shares, and not for the counts.", "The d shell of Ca is wide enough to take in part of the neighbours' states, so its weight at the Fermi level can be too high.", "These states are calculated without spin–orbit coupling, which would split Ta 5d.", "The remaining notes are on the crystal's structure and ground state.", "r²SCAN can give a metal moments that are too large, or that the real one lacks, and can choose the wrong order."], "caution": "The crystal's structure or ground state is in some doubt; see the notes after the results.", "values": {"filled_shells": {"Ta 5d": {"electrons_per_atom": 2.4, "centre_eV": -3.28, "lower_mark_eV": -4.1, "upper_mark_eV": -2.2}, "O 2p": {"electrons_per_atom": 5.1, "centre_eV": -1.76, "lower_mark_eV": -3.7, "upper_mark_eV": -0.3}}, "states_at_the_fermi_level_per_eV_per_atom": 0.59, "mean_states_per_eV_per_atom_in_ranges_from_the_fermi_level": {"−1.5 to 0 eV": 1.02, "−0.3 to 0 eV": 0.85, "0 to 0.3 eV": 0.34, "0 to 1.5 eV": 0.067}, "shares_at_the_fermi_level_percent": {"O 2p": 96, "Ca 3d": 2, "the rest": 2}, "states_at_the_fermi_level_per_eV_per_atom_of_its_element": {"Ca 3d": 0.059, "Ta 5d": 0.021, "O 2p": 0.94}}, "structure": {"cell": {"a": 5.457, "b": 5.648, "c": 9.403, "beta": 124.41}, "sites": [["Ca", "4e", 0.2273, 0.0546, 0.7449], ["Mg", "2a", 0, 0, 0], ["Ta", "2d", 0.5, 0, 0.5], ["O", "4e", 0.1626, 0.1997, 0.4522], ["O", "4e", 0.2493, 0.7154, 0.4467], ["O", "4e", 0.353, 0.0292, 0.2546]], "relaxed_in": "r²SCAN", "starting_structure": "a calculated one from the Alexandria database"}, "ground_state": {"method": "r²SCAN", "program": "our DFT code", "energy_above_hull_meV_per_atom": 105, "magnetic_order": "ferromagnetic"}, "notes_on_the_results": {"notes": ["Within 1.5 eV of the Fermi level the density of states, per eV and atom and averaged over about 0.1 eV, is highest (1.53) at −0.40 eV. It stays above half of that from −1.58 to −0.08 eV, which reaches beyond those 1.5 eV. Within 1.5 eV of the Fermi level it is lowest (0.000) at the upper end of that range.", "The remaining notes are on the crystal's structure and ground state.", "The crystal's carriers and moments are those of holes in its anions' p bands. A functional without exact exchange spreads such holes too far, and so can a hybrid on the same symmetric structure. A real crystal would probably trap them, on single anions or in bonds between two, and not be a magnetic metal."]}, "run_times": {"this_property": ["Our DFT code, r²SCAN single point with density of states, 2 runs (20 atoms, 245 k-points, 1,296-point k-mesh for the density of states, spin-polarised): 1.8 to 2.2 min each on 16 vCPUs (AMD EPYC).", "Of these, the runs added for the analysis of the shells (methods run: r²SCAN) used 28 vCPU-minutes.", "Of these, the runs added for the analysis of the Fermi level (methods run: r²SCAN) used 35 vCPU-minutes.", "A calculation may also rest on runs that weren't added for it."]}}